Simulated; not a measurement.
{"formula": "Li3OsH7", "space_group": "Cm", "property": "spin–orbit splittings at the band edges", "method": {"name": "r²SCAN with spin–orbit coupling", "program": "dft", "known_error": "In our tests on 11 semiconductors with no atom heavier than tellurium, r²SCAN's split-off energies were typically 5% under the measured ones (in Carrier and Wei, arXiv:cond-mat/0403409), while its gaps are usually too narrow, and its spin splittings have had only one test against measurement (Sakano et al., arXiv:1205.3005)."}, "notes": ["The bands, and so the gap, were made self-consistent with spin–orbit coupling, with no atom moved.", "Coordinates of k are in the reciprocal axes of the conventional cell.", "The remaining notes are on the crystal's structure and ground state.", "The gap in r²SCAN is typically 20 to 30% too narrow, by our tests.", "With spin–orbit coupling a gap in r²SCAN is usually too narrow, so it needn't be nearer the real one than the gap without."], "structure": {"cell": {"a": 6.788, "b": 6.835, "c": 4.923, "beta": 131.02}, "sites": [["Li", "2a", 0, 0, 0], ["Li", "4b", -0.0035, 0.2794, 0.5349], ["Os", "2a", 0.5377, 0, 0.0823], ["H", "2a", 0.3581, 0, 0.2096], ["H", "2a", 0.6983, 0, 0.9285], ["H", "2a", 0.8355, 0, 0.4961], ["H", "4b", 0.108, 0.2669, 0.2089], ["H", "4b", 0.3162, 0.1377, 0.7325]], "relaxed_in": "r²SCAN", "starting_structure": "a calculated one from the Alexandria database"}, "values": {"r²SCAN_gap_without_the_coupling_eV": 3.59, "r²SCAN_gap_with_the_coupling_eV": 3.43, "valence_top_at": "near k = (0.87, 0, −0.61)", "conduction_bottom_at": "near k = (0.83, 0, −0.56)", "valence_spin_splitting_meV": 35, "conduction_spin_splitting_meV": 100}, "ground_state": {"method": "r²SCAN", "program": "dft", "energy_above_hull_meV_per_atom": 40, "magnetic_order": "none"}, "notes_on_the_results": {"notes": ["Without the coupling, neither edge is a threefold level that lies clear of the other bands, so no split-off energy is given.", "Spins at the valence edge: the band's two branches lie 35 meV apart, with their spins along [0 1 0]. The edge is a valley away from the k-points at which time reversal makes them meet, so it has no linear coefficient. Of such points the band comes nearest to the edge at the zone-boundary point k = (1, 0, −0.5), 32 meV lower, near which its branches part by 2αk, with α of 0.17 eV Å along [0 1 0], 0.06 along [1 0 1], and next to nothing at right angles to both.", "Spins at the conduction edge: the band's two branches lie 105 meV apart, with their spins along [0 1 0]. The edge is a valley away from the k-points at which time reversal makes them meet, so it has no linear coefficient. Of such points the band comes nearest to the edge at the zone-boundary point k = (1, 0, −0.5), 61 meV higher, near which its branches part by 2αk, with α of 0.20 eV Å roughly along [1 0 1], 0.07 along [0 1 0], and next to nothing at right angles to both.", "The remaining notes are on the crystal's structure and ground state.", "The crystal lies 40 meV per atom above another structure of this formula, one built by analogy with a form of Na₃OsH₇, in space group P4_2/mnm."]}, "run_times": {"this_property": ["r²SCAN+SOC single point with band energies (11 atoms, 5×5×5 k-mesh, with a search for the band edges over many further k-points): 9 s on 16 vCPUs (AMD EPYC)."]}}